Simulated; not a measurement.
{"formula": "Li2Te", "space_group": "Fm-3m", "property": "Seebeck coefficient against doping and temperature", "of": {"carriers": "holes"}, "method": {"name": "Boltzmann equation at a constant relaxation time, on r²SCAN's bands with spin–orbit coupling", "program": "The DFT code and BoltzTraP2 26.3.1", "known_error": "In our only tests with gaps over 1 eV in r²SCAN, on three oxides and TiCoSb, whose gaps reach 2.2 eV, it fell short of all 14 measured coefficients, typically by a third."}, "notes": ["BoltzTraP2 interpolated the bands from 93 k-points that symmetry leaves distinct, and misses further points near the edges by about 1 meV.", "Each mass is that of one parabolic band with as many holes and the same conductivity or Seebeck coefficient.", "While one sign of carrier conducts, the coefficient depends on how the relaxation time changes with energy, and not on its length. The second set of values has scattering in proportion to the density of states, which in doped crystals missed measurements by more, nearly always falling short, and sometimes had the wrong sign.", "Doping only moves the Fermi level in the static crystal's bands, which is crude at 10²¹ per cm³. Phonon drag and polarons are left out, and whether the crystal can be so doped or so heated isn't calculated.", "The remaining notes are on the crystal's structure and ground state.", "The gap in r²SCAN is typically 20 to 30% too narrow, by our tests.", "With spin–orbit coupling a gap in r²SCAN is usually too narrow, so it needn't be nearer the real one than the gap without."], "caution": "Some of these results are doubtful; see the notes after them.", "structure": {"cell": {"a": 6.512}, "sites": [["Li", "8c", 0.25, 0.25, 0.25], ["Te", "4a", 0, 0, 0]], "relaxed_in": "r²SCAN", "starting_structure": "a measured one from the Crystallography Open Database"}, "values": {"net_doping_per_cm3": [1e+18, 1e+19, 1e+20, 1e+21], "seebeck_coefficient_microvolt_per_K": {"300 K": [520, 324, 146, 45], "600 K": [618, 421, 231, 88], "900 K": [680, 482, 289, 127]}, "seebeck_coefficient_with_scattering_by_density_of_states_microvolt_per_K": {"300 K": [464, 269, 100, 17], "600 K": [556, 359, 172, 40], "900 K": [611, 414, 221, 65]}, "conductivity_over_relaxation_time_1e18_per_ohm_m_s": {"300 K": [0.037, 0.37, 3.6, 29], "600 K": [0.034, 0.34, 3.3, 28], "900 K": [0.031, 0.31, 3.1, 27]}, "fermi_level_below_the_valence_band_top_eV": {"300 K": [-0.09, -0.03, 0.05, 0.25], "600 K": [-0.24, -0.12, 0.01, 0.23], "900 K": [-0.42, -0.24, -0.05, 0.21]}, "conductivity_mass_in_electron_masses": {"300 K": [0.76, 0.76, 0.79, 0.98], "600 K": [0.83, 0.83, 0.85, 1.0], "900 K": [0.91, 0.91, 0.92, 1.1]}, "seebeck_mass_in_electron_masses": {"300 K": [1.2, 1.2, 1.3, 1.5], "600 K": [1.3, 1.3, 1.3, 1.6], "900 K": [1.4, 1.4, 1.4, 1.6]}, "highest_power_factor_over_relaxation_time_1e10_W_per_m_K2_s": {"300 K": 7.6, "600 K": 22, "900 K": 44}, "doping_at_that_power_factor_per_cm3": {"300 K": 1e+20, "600 K": 5e+20, "900 K": 1e+21}, "seebeck_coefficient_at_that_power_factor_microvolt_per_K": {"300 K": 129, "600 K": 121, "900 K": 127}, "gap_of_these_bands_eV": 2.68}, "ground_state": {"method": "r²SCAN", "program": "dft", "energy_above_hull_meV_per_atom": 0, "magnetic_order": "none"}, "notes_on_the_results": {"notes": ["The bands have a gap of 2.68 eV, against a gap of 2.94 eV without spin–orbit coupling.", "Within 0.3 eV of their top, the valence bands have maxima at Γ (one valley, shared by 2 bands).", "The highest power factor is sought among the dopings of 10¹⁷ to 10²¹ per cm³ that give the coefficient the carriers' own sign, and leave the Fermi level within 0.5 eV of the gap. At 900 K it is still rising at one of those limits.", "The remaining notes are on the crystal's structure and ground state.", "Learned potentials relaxed some other structures of this formula and put them higher, and DFT didn't calculate them, so one may still be lower."]}, "run_times": {"this_property": ["r²SCAN+SOC single point with band energies, 3 runs (3 atoms, 5×5×5 k-mesh): from 6 s (bands at 29 k-points) to 10 s (bands at 67 k-points) on 4 vCPUs (AMD EPYC), summing to 22 s.", "BoltzTraP2, band interpolation and Boltzmann transport (3 atoms, 4 bands, 93 irreducible k-points): 5 s on 4 vCPUs (AMD EPYC).", "BoltzTraP2, band interpolation and search for valleys (3 atoms, 4 bands, 93 irreducible k-points): 3 s on 4 vCPUs (AMD EPYC).", "Together these used 2.0 vCPU-minutes."]}}